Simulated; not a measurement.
{"formula": "HgZrF5", "space_group": "P2_1/c", "property": "relaxed structure and formation energy", "method": {"name": "r²SCAN", "program": "dft", "known_error": "On oxides and halides in our tests, it missed measured formation enthalpies by 0.07 eV per atom and volumes by 1% on average. Its competing phases and elements may have used any of our builds. Put on one zero, their energies agreed within 0.13 meV per atom in nine of ten, but about one magnetic run in fifty ended in another state."}, "notes": ["A learned potential took the relaxation's first steps, and DFT finished it. No distortion of lower symmetry was looked for, except any that an order of spins or orbitals brings, so the crystal may be unstable against one.", "The values with spin–orbit coupling rest on a further run, with no atom moved. All the others leave it out.", "The hull is built from a list of measured and predicted phases of these elements, in the same method. Most of those were relaxed by a learned potential and then loosely by DFT, which in a few left the potential's cell as it was.", "In our tests the cohesive energies of 22 transition metals missed by 0.4 eV per atom on average, and a compound carries its elements' errors in proportion.", "A label such as F1 counts that element's sites, in the structure's order.", "Our list of phases has no other structure of this formula, so none was compared.", "The gap of a halide in r²SCAN is typically 25 to 35% too narrow, by our tests."], "values": {"formation_energy_eV_per_atom": -3.276, "energy_above_hull_meV_per_atom": 2, "cohesive_energy_eV_per_atom": 4.78, "band_gap_eV": 3.68, "gap_is_direct": false, "least_direct_gap_eV": 3.79, "density_g_per_cm3": 6.26, "volume_Å3_per_atom": 14.65, "magnetic_order": "none", "formation_energy_with_spin_orbit_eV_per_atom": -3.27, "band_gap_with_spin_orbit_eV": 3.67, "least_direct_gap_with_spin_orbit_eV": 3.74, "dimensions_of_bonding": 3, "is_polar": false, "nearest_neighbours_Å": {"Zr–F": 2.0, "Hg–F": 2.16}, "neighbours": {"Hg": "2 F at 2.16 and 2.57 Å and 1 Hg at 2.52 Å [3 more F at 2.91 to 2.98 Å]", "Zr": "8 F at 2.00 to 2.22 Å", "F1": "1 Zr at 2.00 Å and 1 Hg at 2.57 Å (Zr–F–Hg 129°)", "F2": "1 Zr at 2.11 Å and 1 Hg at 2.16 Å (Zr–F–Hg 121°)", "F3": "2 Zr at 2.10 and 2.21 Å (113° apart)", "F4 and F5": "2 Zr at 2.07 to 2.22 Å (154 to 158° apart)"}, "shortest_distances_of_other_pairs_Å": {"Zr–Zr": 3.59, "Hg–Zr": 3.72}, "lowest_mixture_of_other_formulas": [{"formula": "ZrF4", "space_group": "P2_1/c", "share_of_atoms": 0.714, "formation_energy_eV_per_atom": -4.045, "structure_is_from": "the Materials Project"}, {"formula": "HgF", "space_group": "I4/mmm", "share_of_atoms": 0.286, "formation_energy_eV_per_atom": -1.358, "structure_is_from": "the Materials Project"}], "energy_above_that_mixture_meV_per_atom": 2}, "structure": {"cell": {"a": 6.789, "b": 7.822, "c": 7.921, "beta": 102.74}, "sites": [["Hg", "4e", 0.0646, 0.0976, 0.3977], ["Zr", "4e", 0.4864, 0.657, 0.6623], ["F", "4e", 0.2026, 0.6678, 0.6938], ["F", "4e", 0.2149, 0.2427, 0.7428], ["F", "4e", 0.3195, 0.4998, 0.4665], ["F", "4e", 0.453, 0.5694, 0.2018], ["F", "4e", 0.4838, 0.2095, 0.5577]], "relaxed_in": "r²SCAN", "before_relaxation": {"source": "a guess, made by putting other elements into another crystal's structure, and relaxing or resizing it with learned potentials", "space_group": "P2_1/c", "cell": {"a": 6.856, "b": 7.836, "c": 7.906, "beta": 102.95}, "sites": [["Hg", "4e", 0.0648, 0.0955, 0.3961], ["Zr", "4e", 0.4893, 0.6577, 0.6621], ["F", "4e", 0.2076, 0.6707, 0.6915], ["F", "4e", 0.2115, 0.2406, 0.7435], ["F", "4e", 0.3221, 0.5022, 0.4644], ["F", "4e", 0.4589, 0.5694, 0.2015], ["F", "4e", 0.4788, 0.2104, 0.5586]]}}, "notes_on_the_results": {"notes": ["Through its 8 F, Zr shares an edge with 1 Zr, and corners with 4 Zr. That count leaves out Hg.", "The formation energy is relative to solid Hg, ω-Zr (lower in r²SCAN than its usual form) and F₂ molecules.", "The relaxed crystal is itself among the listed phases, one built by analogy with a form of TlZrF₅.", "No moments survive from a start with parallel spins.", "The band gap is indirect, from Γ to the zone-boundary point k = (0.5, 0, 0). The least direct gap lies at Γ. Here k is in the reciprocal axes of the conventional cell."]}, "run_times": {"relaxation_and_ground_state": ["The learned potential PET-MAD, first guess at the structure, which DFT may not use (28 atoms): 20 s on 4 vCPUs (AMD EPYC).", "r²SCAN single point, 2 runs (28 atoms): 9 s (24 k-points, spin-polarised) and 13 s (90 k-points) on 16 vCPUs (Intel Xeon).", "r²SCAN single point (28 atoms, 16 k-points): 18 s on 4 vCPUs (Intel Xeon).", "r²SCAN relaxation (28 atoms, 24 k-points, 8 steps): 16 s on 16 vCPUs (Intel Xeon).", "r²SCAN single point with band energies, 3 runs (28 atoms, 24 k-points): from 6 s (bands at 10 k-points) to 34 s (bands at 85 k-points) on 16 vCPUs (Intel Xeon), summing to 72 s.", "r²SCAN+SOC single point with band energies (28 atoms, 16 k-points, bands at 12 k-points): 51 s on 16 vCPUs (Intel Xeon).", "Together these used 45 vCPU-minutes."]}}